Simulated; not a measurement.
{"series": "Guests put into the same voids of amorphous W₃₆Si₁₄N₅₀, in which only the guest changes", "guest": "Ru", "host": "amorphous W₃₆Si₁₄N₅₀", "what": "One extra Ru atom, put in turn into each cell's roomiest void and the roomiest that lies 4.5 Å or more from that, and the lowest way that was found out of the place in which it comes to rest. That can be the site of a host atom, which it has pushed away. These are single hops, often uphill or with neighbours moving too, and not a path across the film.", "method": "Plane-wave PAW DFT in our DFT code, in neutral cells at the host's own lattice, with a Gaussian smearing of 0.1 eV and no vibrational terms. r²SCAN relaxed the atoms to about 0.025 eV/Å, and ran climbing-image elastic bands to 0.06, at the one k-point (¼, ¼, ¼) and without the program's default test that a top has only one unstable direction. Its energies are single points with a search for lower electronic states, on a shifted 2×2×2 mesh, with a smooth cutoff centred on 510 eV, and are extrapolated to no smearing. PBEsol and RPBE have the same structures, scaled to the host's volume in that functional, with no relaxation or search of their own, so a very low barrier can come out negative. They start from r²SCAN's state, or for a foreign guest from V to Ni afresh, with a moment on it.", "search": "The learned potential PET-MAD-S 1.6 let the guest fall, up to six times, to any lower state that it found within 2 Å or behind a barrier under 0.3 eV. It then pulled it in up to 16 directions until it rested in a well 2 Å or more away, and relaxed up to six of those paths. r²SCAN ran up to four of the lowest. From r²SCAN's start, another learned potential then made bands to up to 32 points around the guest, and r²SCAN ran up to three of the lowest. Where r²SCAN met a lower start, both searches proposed again from there, for up to six rounds in all. r²SCAN's lowest band from the last start that moves the guest 1.8 Å or more is given, with any that ends in a well preferred.", "definitions": "The solution energy is the cell's with the guest, less the host's and that of an atom of the guest's element. Where the host relaxed to a lower state once the guest was taken out, that state is the reference (host_settled_by_eV). The barrier is the path's top over its start, and the top over the element is the sum of those two. Any settling of the glass along the path counts in its top and end. An element's reference is its crystal, relaxed in each functional: hexagonal close-packed Ru. A rate is (kT/h) exp(−barrier/kT), with that prefactor assumed, for a guest that is already at the start. It ignores the hop back, and so is no rate of diffusion. Neighbours lie within 0.45 Å of the sum of the two covalent radii. Charges and volumes are Bader's, and are null where the program warned of unstable basins at or beside the guest, and for Be, whose charges proved erratic. Moments are Hirshfeld's, and in a host that is otherwise no magnet a small one on the cell alone may be an artefact. atoms_near lists those within 3.6 Å of the guest, by their x, y and z from it in Å. band is at the one k-point, and gives each image's distance of the guest from its start in Å, and its energy in eV. Of the other bands, an unfinished one was usually stopped as too high, so its top is no saddle, and one to no well ends under 0.05 eV below its top. band's_warnings are the program's own codes. estimated_change_at_a_relaxed_volume_eV comes from the pressures and the bulk modulus, and isn't included in any value.", "lab_check": "This missed its check. It rests on three loose measurements of Cu's activation energy, with a mark of 25% on average. The last probably includes the energy of solution, and our mean top over the element is 58% under it. We found no value that we could use for amorphous Ta–N, Ta–Si–N, Ti–Si–N, W–N or a carbide. In 32 scored cases in metallic glasses the same barrier was on average 53% off, and too low in all. So these single hops' barriers and rates shouldn't be taken for those of long-range diffusion. No solution energy was checked.", "known_errors": "Sites differ, so in nitrides and carbides a case's mean solution energy has a standard error of about 0.24 eV (34% of its typical size), and its mean barrier one of 0.23 eV (18%). In other hosts those are 0.16 eV (26%) and 0.18 eV (16%). A missed path leaves a barrier too high, and a missed site leaves a solution energy too high and usually its barrier too low. A settling of the glass that no run exposed counts as binding, and leaves a solution energy too low. The later rounds of the search lowered the first round's top by over 0.1 eV in 161 of 791 voids. In 5% of hops the motion across the top is chiefly the host's, so the barrier of the guest's own step may differ. In 15 cases, a search twice as hard from another seed moved 90 solution energies by a mean of 0.24 eV (31% of their mean size): 22 down and 14 up by over 0.1 eV, and at worst by 2.0. It moved 88 barriers by a mean of 0.29 eV (22% of their mean size): 22 down and 24 up by over 0.1 eV, and at worst by 2.5. It moved those 15 cases' mean barriers by a mean of 0.16 eV (12% of their mean size). Going from the one k-point to the mesh moved 1309 barriers of voids and vacancies by a mean of 0.05 eV (5% of their mean size), and a 3×3×3 mesh then moved 16 voids' barriers by a mean of 0.02 eV (1% of their mean size). VASP's r²SCAN, on the same structures, differed from 23 barriers by a mean of 0.005 eV (0.5% of their mean size). The test of a top's order left 13 voids' barriers unchanged, 12 of them in metallic glasses. Three more, in trial cells of nitrides, gave no comparison, as the repeat found a lower start. No larger cell was tried.", "the_host": {"cells": "3 periodic cells with no surface, chosen from four or five for a low energy and no strong Bragg peak, though so small a cell can be partly ordered or demixed. Learned potentials quenched them from the melt (NEP89, under 1 GPa, at about 100 K/ps; PET-MAD-S 1.6 at about 200 K/ps), with springs to keep hot anions from pairing. The learned PET-MAD-S 1.6 annealed each briefly and kept whichever of 410 or more local disturbances, swaps of unlike atoms among them, lowered it, and r²SCAN relaxed it to about zero stress. Such a glass can still settle further, and a deposited film can be more porous, less pure or crystalline.", "atoms_in_a_cell": {"N": 56, "Si": 16, "W": 40}, "in_r²SCAN_without_spin": {"density_g_cm3": 10.64, "one_cell's_rough_bulk_modulus_GPa": 210, "states_at_the_Fermi_level_per_eV_and_atom": 0.23}}, "over_the_voids": {"solution_energy_eV": {"count": 6, "mean": {"r²SCAN": 0.86, "PBEsol": 0.68, "RPBE": 1.01}, "r²SCAN's_range": [-0.36, 2.09], "r²SCAN's_standard_error": 0.38, "methods'_agreement_beyond_0.05_eV": {"on_each_member's_sign": {"agree": 6, "disagree": 0}, "on_each_pair's_order": {"agree": 13, "disagree": 1, "too_close_to_tell": 1}}}, "barrier_eV": {"count": 6, "mean": {"r²SCAN": 1.05, "PBEsol": 1.03, "RPBE": 1.0}, "r²SCAN's_range": [0.59, 1.69], "r²SCAN's_standard_error": 0.17, "methods'_agreement_beyond_0.05_eV": {"on_each_member's_sign": {"agree": 6, "disagree": 0}, "on_each_pair's_order": {"agree": 9, "disagree": 3, "too_close_to_tell": 3}}}, "top_over_the_element_eV": {"count": 6, "mean": {"r²SCAN": 1.9, "PBEsol": 1.71, "RPBE": 2.01}, "r²SCAN's_range": [0.86, 2.82], "r²SCAN's_standard_error": 0.28, "methods'_agreement_beyond_0.05_eV": {"on_each_member's_sign": {"agree": 6, "disagree": 0}, "on_each_pair's_order": {"agree": 13, "disagree": 1, "too_close_to_tell": 1}}}}, "voids": [{"cell": 1, "solution_energy_eV": {"r²SCAN": 0.67, "PBEsol": 0.7, "RPBE": 0.65}, "barrier_eV": {"r²SCAN": 1.31, "PBEsol": 1.1, "RPBE": 1.41}, "top_over_the_element_eV": {"r²SCAN": 1.98, "PBEsol": 1.8, "RPBE": 2.07}, "end_over_start_eV": {"r²SCAN": 0.45, "PBEsol": 0.38, "RPBE": 0.7}, "log10_of_the_hop's_rate_per_s": {"100 °C": {"r²SCAN": -4.8, "PBEsol": -1.9, "RPBE": -6.2, "spread": 4.3}, "400 °C": {"r²SCAN": 3.3, "PBEsol": 4.9, "RPBE": 2.6, "spread": 2.3}}, "in_r²SCAN": {"start's_distance_from_the_void_Å": 3.5, "at_the_start": {"neighbours": {"N": {"count": 4, "shortest_Å": 2.13, "mean_Å": 2.29}, "Si": {"count": 1, "shortest_Å": 2.9, "mean_Å": 2.9}, "W": {"count": 5, "shortest_Å": 2.47, "mean_Å": 2.71}}, "charge_e": 0.13, "volume_Å³": 15.7, "moment_μB": 0.0, "atoms_near": "N -1.39 0.15 -1.60; N 1.43 -1.26 1.11; N 1.70 1.22 -0.82; W -1.47 -1.93 -0.41; W 2.17 -1.00 -0.93; N -0.56 1.52 2.00; W -0.16 1.90 -1.82; Si 0.69 -2.76 0.58; W -0.02 -0.71 -2.84; W -2.21 0.20 1.92; N -2.87 1.35 0.26; N -2.75 -1.37 0.88; Si 2.28 -0.33 2.27; Si 2.43 2.19 0.42; N 2.64 1.26 1.79"}, "host_atoms_displaced_over_1_Å_at_the_start": {}, "rise_in_the_cell's_pressure_on_insertion_GPa": 2.51, "estimated_change_at_a_relaxed_volume_eV": {"solution_energy": -0.12, "barrier": 0.11}, "at_the_top": {"neighbours": {"N": {"count": 2, "shortest_Å": 1.96, "mean_Å": 2.02}, "W": {"count": 7, "shortest_Å": 2.47, "mean_Å": 2.94}}, "charge_e": 0.17, "volume_Å³": 16.4, "moment_μB": 0.0, "cell's_moment_μB": 0.4, "atoms_near": "N 0.41 1.09 1.57; N -2.02 0.09 -0.49; W -1.49 -1.43 1.36; W 0.67 0.62 -2.52; W -1.69 2.09 -0.52; N -0.49 -1.20 -2.43; W -0.64 -2.70 -1.13; N 2.62 -0.13 -1.55; W 0.49 -0.28 3.11; Si 1.02 2.78 -1.16; W -1.33 1.72 2.34; Si 1.35 2.56 1.37; N 0.00 3.32 0.21; N 2.33 2.37 -0.09; W -2.18 0.13 -2.55; N 2.19 -2.61 0.20; Si 3.29 0.92 -0.34; N 3.35 -0.01 1.05; N -1.88 -3.00 0.41"}, "moving_most_across_the_top": "N, 2.0 Å from the guest", "at_the_end": {"neighbours": {"N": {"count": 2, "shortest_Å": 2.13, "mean_Å": 2.18}, "Si": {"count": 1, "shortest_Å": 2.72, "mean_Å": 2.72}, "W": {"count": 5, "shortest_Å": 2.34, "mean_Å": 2.73}}, "charge_e": -0.26, "volume_Å³": 18.2, "moment_μB": 0.0}, "jump_Å": 3.11, "neighbours_left_behind": 7, "other_atoms_that_moved_over_1_Å": ["N 2.3", "Si 1.7"], "band": [[0.0, 0.0], [0.0, 0.56], [0.9, 0.44], [0.4, 0.76], [1.4, 0.69], [1.7, 1.38], [2.1, 0.77], [2.1, 0.63], [2.2, 0.56], [2.5, 0.6], [3.1, 0.48]], "band's_warnings": ["neb_end_point"], "other_bands'_tops_eV": ["1.66", "1.75", "1.76 (unfinished)", "1.95 (unfinished)", "2.52 (unfinished)"], "proposed_paths_that_gave_no_band": 1, "moved_with_spin": false, "rise_in_the_cell's_pressure_from_start_to_top_GPa": -1.66}}, {"cell": 1, "solution_energy_eV": {"r²SCAN": 1.8, "PBEsol": 1.69, "RPBE": 2.0}, "barrier_eV": {"r²SCAN": 0.59, "PBEsol": 0.62, "RPBE": 0.45}, "top_over_the_element_eV": {"r²SCAN": 2.39, "PBEsol": 2.31, "RPBE": 2.45}, "end_over_start_eV": {"r²SCAN": 0.34, "PBEsol": 0.26, "RPBE": 0.16}, "log10_of_the_hop's_rate_per_s": {"100 °C": {"r²SCAN": 4.9, "PBEsol": 4.6, "RPBE": 6.8, "spread": 2.2}, "400 °C": {"r²SCAN": 8.7, "PBEsol": 8.5, "RPBE": 9.8, "spread": 1.3}}, "in_r²SCAN": {"start's_distance_from_the_void_Å": 1.2, "at_the_start": {"neighbours": {"N": {"count": 3, "shortest_Å": 1.96, "mean_Å": 2.26}, "Si": {"count": 1, "shortest_Å": 2.25, "mean_Å": 2.25}, "W": {"count": 5, "shortest_Å": 2.64, "mean_Å": 2.97}}, "charge_e": -0.12, "volume_Å³": 17.5, "moment_μB": 0.0, "atoms_near": "N 1.75 -0.73 0.52; Si -1.16 -1.90 -0.33; N -0.68 -1.06 -1.88; N -1.33 2.09 -0.61; W -0.39 2.38 1.07; W 1.33 0.67 2.26; W 0.59 -2.37 1.52; N 1.52 2.36 0.70; N -0.78 1.28 2.59; N 0.24 -0.99 2.88; N 0.29 -3.07 -0.66; Si 0.55 -2.27 -2.17; W -1.73 -0.83 2.57; N 2.21 1.21 -2.12; Si -1.99 -0.32 -2.69; W 3.31 -0.30 -0.77; N -3.11 0.11 -1.40; N 1.98 -1.41 -2.50"}, "host_atoms_displaced_over_1_Å_at_the_start": {}, "rise_in_the_cell's_pressure_on_insertion_GPa": 1.07, "estimated_change_at_a_relaxed_volume_eV": {"solution_energy": -0.02, "barrier": -0.03}, "at_the_top": {"neighbours": {"N": {"count": 1, "shortest_Å": 2.09, "mean_Å": 2.09}, "Si": {"count": 1, "shortest_Å": 2.22, "mean_Å": 2.22}, "W": {"count": 4, "shortest_Å": 2.66, "mean_Å": 2.69}}, "charge_e": -0.47, "volume_Å³": 19.1, "moment_μB": 0.3, "cell's_moment_μB": 0.5, "moment's_size_in_each_method_μB": {"r²SCAN": 0.3, "PBEsol": 0.0, "RPBE": 0.0}, "atoms_near": "N 2.02 -0.51 0.18; Si -0.80 -1.84 -0.94; N -0.37 1.48 2.14; W 0.00 2.60 0.60; W -1.33 -0.61 2.23; W 1.69 0.81 1.94; W 0.94 -2.25 1.21; N 0.63 -0.84 2.60; N -1.04 2.41 -1.01; N -0.55 -1.25 -2.66; N 0.66 -2.91 -1.09; N 1.91 2.55 0.31; N -2.71 0.35 -1.81; Si -1.65 -0.02 -3.12; N -2.31 -2.57 -0.73; Si 1.00 -2.17 -2.62"}, "moving_most_across_the_top": "the guest", "at_the_end": {"neighbours": {"N": {"count": 3, "shortest_Å": 2.07, "mean_Å": 2.26}, "Si": {"count": 2, "shortest_Å": 2.23, "mean_Å": 2.34}, "W": {"count": 3, "shortest_Å": 2.61, "mean_Å": 2.7}}, "charge_e": -0.4, "volume_Å³": 18.8, "moment_μB": 0.0}, "jump_Å": 2.18, "neighbours_left_behind": 5, "other_atoms_that_moved_over_1_Å": [], "band": [[0.0, 0.0], [0.0, 0.02], [0.6, 0.59], [1.1, 0.11], [1.2, -0.03], [1.5, 0.32], [1.8, 0.24], [2.0, 0.23], [2.2, 0.33]], "band's_warnings": ["neb_end_point"], "other_bands'_tops_eV": ["0.59", "0.59", "0.87", "1.05 (unfinished)", "1.16 (unfinished)"], "moved_with_spin": false, "rise_in_the_cell's_pressure_from_start_to_top_GPa": 0.55}}, {"cell": 2, "solution_energy_eV": {"r²SCAN": 0.24, "PBEsol": 0.4, "RPBE": 0.67}, "barrier_eV": {"r²SCAN": 1.69, "PBEsol": 1.55, "RPBE": 1.45}, "top_over_the_element_eV": {"r²SCAN": 1.92, "PBEsol": 1.95, "RPBE": 2.12}, "end_over_start_eV": {"r²SCAN": 1.28, "PBEsol": 0.83, "RPBE": 0.91}, "log10_of_the_hop's_rate_per_s": {"100 °C": {"r²SCAN": -9.9, "PBEsol": -8.1, "RPBE": -6.7, "spread": 3.2}, "400 °C": {"r²SCAN": 0.5, "PBEsol": 1.5, "RPBE": 2.3, "spread": 1.8}}, "in_r²SCAN": {"start's_distance_from_the_void_Å": 1.5, "at_the_start": {"neighbours": {"N": {"count": 1, "shortest_Å": 2.12, "mean_Å": 2.12}, "W": {"count": 5, "shortest_Å": 2.48, "mean_Å": 2.72}}, "charge_e": -0.18, "volume_Å³": 19.5, "moment_μB": 0.0, "atoms_near": "N -0.92 1.54 -1.12; W 2.06 -1.28 0.51; W 2.00 1.47 -0.41; W 0.88 0.15 2.38; W -0.20 -2.80 0.43; N -0.01 1.98 2.08; N -2.21 -1.95 0.26; N 0.76 -1.96 2.29; Si -2.61 1.28 -1.33; N -3.04 0.91 0.35; W -0.15 3.23 0.32; N 3.17 -0.25 -0.79; N 1.07 -0.90 -3.00; Si -0.03 2.45 -2.30; N 0.07 -3.22 -1.51"}, "host_atoms_displaced_over_1_Å_at_the_start": {"N": 1}, "rise_in_the_cell's_pressure_on_insertion_GPa": 0.31, "estimated_change_at_a_relaxed_volume_eV": {"solution_energy": 0.0, "barrier": -0.02}, "at_the_top": {"neighbours": {"N": {"count": 2, "shortest_Å": 2.17, "mean_Å": 2.36}, "Si": {"count": 1, "shortest_Å": 2.97, "mean_Å": 2.97}, "W": {"count": 5, "shortest_Å": 2.32, "mean_Å": 2.58}}, "charge_e": null, "moment_μB": 0.0, "atoms_near": "N -1.77 0.45 -1.18; W 1.98 0.40 -1.14; W 1.15 -2.03 0.84; N -1.67 0.69 1.80; W -1.37 2.21 0.25; W -0.42 -0.57 2.60; W 1.05 1.93 1.71; N 0.74 1.05 -2.53; N 2.44 -1.50 -0.56; Si -0.98 1.34 -2.46; N -0.60 -2.60 1.99; N 1.20 0.46 3.18; N 2.71 2.14 0.71"}, "moving_most_across_the_top": "W, 2.3 Å from the guest", "at_the_end": {"neighbours": {"N": {"count": 2, "shortest_Å": 2.11, "mean_Å": 2.31}, "W": {"count": 7, "shortest_Å": 2.46, "mean_Å": 2.75}}, "charge_e": -0.24, "volume_Å³": 17.4, "moment_μB": 0.0}, "jump_Å": 2.6, "neighbours_left_behind": 2, "other_atoms_that_moved_over_1_Å": ["W 2.2", "N 1.0"], "band": [[0.0, 0.0], [0.1, 0.05], [0.1, 0.44], [0.4, 0.73], [0.9, 0.84], [1.1, 1.16], [1.5, 1.7], [1.7, 1.21], [2.3, 1.38], [2.6, 1.29]], "band's_warnings": ["neb_end_point"], "other_bands'_tops_eV": ["1.71", "2.01", "2.01", "2.47 (unfinished)"], "proposed_paths_that_gave_no_band": 1, "moved_with_spin": false, "rise_in_the_cell's_pressure_from_start_to_top_GPa": 0.84}}, {"cell": 2, "solution_energy_eV": {"r²SCAN": 0.71, "PBEsol": 0.46, "RPBE": 0.76}, "barrier_eV": {"r²SCAN": 0.74, "PBEsol": 0.64, "RPBE": 0.73}, "top_over_the_element_eV": {"r²SCAN": 1.45, "PBEsol": 1.1, "RPBE": 1.49}, "end_over_start_eV": {"r²SCAN": 0.29, "PBEsol": 0.31, "RPBE": 0.31}, "log10_of_the_hop's_rate_per_s": {"100 °C": {"r²SCAN": 3.0, "PBEsol": 4.3, "RPBE": 3.0, "spread": 1.3}, "400 °C": {"r²SCAN": 7.6, "PBEsol": 8.4, "RPBE": 7.7, "spread": 0.8}}, "in_r²SCAN": {"start's_distance_from_the_void_Å": 1.6, "at_the_start": {"neighbours": {"N": {"count": 3, "shortest_Å": 1.96, "mean_Å": 2.17}, "Si": {"count": 1, "shortest_Å": 2.24, "mean_Å": 2.24}, "W": {"count": 6, "shortest_Å": 2.64, "mean_Å": 2.92}}, "charge_e": -0.08, "volume_Å³": 16.5, "moment_μB": 0.0, "cell's_moment_μB": 0.5, "atoms_near": "N 1.06 0.05 1.65; N -1.43 -0.47 -1.37; Si 0.64 2.14 -0.16; N -1.34 -1.73 1.23; W -1.45 1.60 -1.52; W -2.56 -0.22 0.64; W -0.63 1.13 2.39; N 2.79 -0.61 -0.75; W 0.54 -1.78 2.34; N 0.81 -2.23 -1.82; W 3.03 1.12 -0.02; N 0.15 2.90 1.42; W -1.33 -2.23 -2.06; N -3.09 1.36 -0.66"}, "host_atoms_displaced_over_1_Å_at_the_start": {}, "rise_in_the_cell's_pressure_on_insertion_GPa": 1.07, "estimated_change_at_a_relaxed_volume_eV": {"solution_energy": -0.02, "barrier": 0.0}, "at_the_top": {"neighbours": {"N": {"count": 4, "shortest_Å": 1.96, "mean_Å": 2.18}, "Si": {"count": 1, "shortest_Å": 2.32, "mean_Å": 2.32}, "W": {"count": 7, "shortest_Å": 2.83, "mean_Å": 3.11}}, "charge_e": 0.42, "volume_Å³": 15.5, "moment_μB": 0.3, "cell's_moment_μB": 0.4, "moment's_size_in_each_method_μB": {"r²SCAN": 0.3, "PBEsol": 0.0, "RPBE": 0.0}, "atoms_near": "N 0.32 0.28 1.91; N -1.80 -0.09 -1.00; N 2.08 -0.33 -0.54; Si 0.03 2.32 0.03; N 0.23 -1.91 -1.66; W 2.43 1.44 0.10; N -1.94 -1.51 1.43; W -0.10 -1.56 2.53; W -1.95 1.95 -1.42; W -1.34 1.37 2.53; W -3.12 0.06 0.77; W -1.91 -1.87 -1.80; W 2.16 -2.20 -1.16; N 0.79 0.61 -3.22; N -0.49 3.10 1.57"}, "moving_most_across_the_top": "the guest", "at_the_end": {"neighbours": {"N": {"count": 2, "shortest_Å": 1.99, "mean_Å": 1.99}, "Si": {"count": 2, "shortest_Å": 2.44, "mean_Å": 2.55}, "W": {"count": 5, "shortest_Å": 2.49, "mean_Å": 2.76}}, "charge_e": 0.01, "volume_Å³": 16.4, "moment_μB": 0.0, "cell's_moment_μB": 0.5}, "jump_Å": 1.93, "neighbours_left_behind": 6, "other_atoms_that_moved_over_1_Å": [], "band": [[0.0, 0.0], [0.2, 0.26], [0.7, 0.8], [1.0, 0.73], [1.2, 0.62], [1.4, 0.7], [1.7, 0.58], [1.9, 0.33]], "other_bands'_tops_eV": ["0.80", "0.80", "1.74 (unfinished)"], "moved_with_spin": false, "rise_in_the_cell's_pressure_from_start_to_top_GPa": -0.13}}, {"cell": 3, "solution_energy_eV": {"r²SCAN": -0.36, "PBEsol": -0.97, "RPBE": -0.29}, "barrier_eV": {"r²SCAN": 1.22, "PBEsol": 1.81, "RPBE": 1.33}, "top_over_the_element_eV": {"r²SCAN": 0.86, "PBEsol": 0.84, "RPBE": 1.04}, "end_over_start_eV": {"r²SCAN": 1.03, "PBEsol": 1.63, "RPBE": 1.2}, "log10_of_the_hop's_rate_per_s": {"100 °C": {"r²SCAN": -3.6, "PBEsol": -11.6, "RPBE": -5.1, "spread": 8.0}, "400 °C": {"r²SCAN": 4.0, "PBEsol": -0.4, "RPBE": 3.2, "spread": 4.4}}, "host_settled_by_eV": {"r²SCAN": 0.23}, "in_r²SCAN": {"start's_distance_from_the_void_Å": 1.8, "at_the_start": {"neighbours": {"N": {"count": 2, "shortest_Å": 2.07, "mean_Å": 2.09}, "Si": {"count": 1, "shortest_Å": 2.44, "mean_Å": 2.44}, "W": {"count": 7, "shortest_Å": 2.58, "mean_Å": 2.94}}, "charge_e": -0.08, "volume_Å³": 17.3, "moment_μB": 0.0, "cell's_moment_μB": 0.6, "atoms_near": "N -2.04 0.24 -0.24; N 1.84 0.07 -1.05; Si 0.00 -0.83 2.30; W -0.42 -2.39 -0.88; W -1.72 1.32 1.47; W 2.06 -1.68 0.16; W -2.20 -1.38 1.14; W 0.97 2.25 1.69; Si 2.15 1.75 -1.24; N 1.22 2.79 -0.26; W -0.80 3.35 -0.08; W 2.39 -0.24 2.50; N -2.59 -2.28 -0.76; N -1.14 -3.24 0.98"}, "host_atoms_displaced_over_1_Å_at_the_start": {"N": 1}, "rise_in_the_cell's_pressure_on_insertion_GPa": -0.59, "estimated_change_at_a_relaxed_volume_eV": {"solution_energy": 0.01, "barrier": -0.05}, "at_the_top": {"neighbours": {"N": {"count": 3, "shortest_Å": 1.99, "mean_Å": 2.29}, "Si": {"count": 1, "shortest_Å": 2.5, "mean_Å": 2.5}, "W": {"count": 4, "shortest_Å": 2.38, "mean_Å": 2.88}}, "charge_e": 0.18, "volume_Å³": 17.9, "moment_μB": 0.0, "atoms_near": "N 1.90 0.56 0.21; N -0.99 -1.55 -1.45; W -0.62 -2.20 0.64; Si 0.01 0.04 2.50; N -2.19 0.77 1.04; W 2.00 -1.26 1.42; W 2.57 -0.66 -1.22; Si 2.10 2.27 0.12; N -2.06 1.16 -2.02; N 1.60 -0.31 -2.81; N -2.77 -1.80 0.67; W -2.33 -0.82 2.44; N 1.06 -3.12 1.23; W -3.56 0.00 -0.08"}, "moving_most_across_the_top": "the guest", "at_the_end": {"neighbours": {"N": {"count": 3, "shortest_Å": 2.01, "mean_Å": 2.23}, "Si": {"count": 1, "shortest_Å": 2.6, "mean_Å": 2.6}, "W": {"count": 4, "shortest_Å": 2.36, "mean_Å": 2.82}}, "charge_e": 0.24, "volume_Å³": 17.8, "moment_μB": 0.0}, "jump_Å": 2.05, "neighbours_left_behind": 6, "other_atoms_that_moved_over_1_Å": ["Si 1.7"], "band": [[0.0, 0.0], [0.2, 0.08], [0.5, 0.3], [0.9, 0.64], [1.5, 1.31], [1.9, 1.1], [2.0, 1.05]], "other_bands'_tops_eV": ["1.31", "1.38", "1.38", "1.39", "1.39"], "moved_with_spin": false, "rise_in_the_cell's_pressure_from_start_to_top_GPa": 1.38}}, {"cell": 3, "doubts": ["Some of these results are doubtful; see the notes after them."], "solution_energy_eV": {"r²SCAN": 2.09, "PBEsol": 1.81, "RPBE": 2.28}, "barrier_eV": {"r²SCAN": 0.73, "PBEsol": 0.47, "RPBE": 0.62}, "top_over_the_element_eV": {"r²SCAN": 2.82, "PBEsol": 2.28, "RPBE": 2.9}, "end_over_start_eV": {"r²SCAN": -1.39, "PBEsol": -1.36, "RPBE": -1.65}, "log10_of_the_hop's_rate_per_s": {"100 °C": {"r²SCAN": 3.0, "PBEsol": 6.5, "RPBE": 4.5, "spread": 3.5}, "400 °C": {"r²SCAN": 7.7, "PBEsol": 9.6, "RPBE": 8.5, "spread": 1.9}}, "host_settled_by_eV": {"r²SCAN": 0.77}, "in_r²SCAN": {"start's_distance_from_the_void_Å": 0.8, "at_the_start": {"neighbours": {"N": {"count": 4, "shortest_Å": 2.11, "mean_Å": 2.18}, "Si": {"count": 2, "shortest_Å": 2.78, "mean_Å": 2.79}, "W": {"count": 3, "shortest_Å": 2.81, "mean_Å": 2.93}}, "charge_e": 0.46, "volume_Å³": 16.2, "moment_μB": 0.0, "atoms_near": "N -0.69 1.49 1.34; N -1.18 0.76 -1.60; N -0.26 -2.13 -0.58; N 1.50 -1.28 1.11; Si 0.29 -2.57 1.01; Si -0.04 0.23 -2.80; W -1.59 2.30 -0.29; W 1.17 2.36 1.27; N 0.55 2.86 -0.61; W 2.31 1.72 -1.01; Si -1.11 0.67 2.84; Si 2.85 -1.32 -0.14; N 2.81 1.23 0.99; Si 0.87 -2.52 -1.82; N -2.92 -1.53 0.12; Si -1.97 -2.49 -0.92; N 0.03 -0.48 3.28; N 0.94 -1.22 -2.96; N 1.26 1.35 -2.85; N 3.11 -0.13 -1.39; Si 1.62 -0.93 2.87; N -1.10 -2.67 1.98; W -3.18 0.22 -1.53; N -2.20 -1.59 -2.36"}, "host_atoms_displaced_over_1_Å_at_the_start": {"W": 1}, "rise_in_the_cell's_pressure_on_insertion_GPa": 0.34, "estimated_change_at_a_relaxed_volume_eV": {"solution_energy": -0.02, "barrier": 0.01}, "at_the_top": {"neighbours": {"N": {"count": 4, "shortest_Å": 2.05, "mean_Å": 2.15}, "Si": {"count": 3, "shortest_Å": 2.8, "mean_Å": 2.86}, "W": {"count": 3, "shortest_Å": 2.64, "mean_Å": 2.84}}, "charge_e": 0.55, "volume_Å³": 16.0, "moment_μB": 0.0, "atoms_near": "N 0.21 1.62 1.23; N -1.71 -1.26 -0.05; N -0.12 1.07 -1.86; N 0.77 -2.00 -0.71; W -0.52 2.55 -0.43; W -2.06 0.38 -1.71; Si -0.92 -2.39 -1.13; Si -0.10 0.81 2.76; Si 1.41 -2.37 0.85; N 2.67 -1.17 0.99; N -1.14 -1.43 -2.54; N 0.02 -2.54 1.84; W -1.87 -1.78 1.86; Si 1.03 0.47 -3.00; N 1.11 -0.29 3.14; N -1.60 -0.08 3.03; N 1.63 3.03 -0.75; W 2.15 2.59 1.15; Si 1.96 -2.29 -1.95"}, "moving_most_across_the_top": "the guest", "at_the_end": {"neighbours": {"N": {"count": 3, "shortest_Å": 2.1, "mean_Å": 2.32}, "Si": {"count": 2, "shortest_Å": 2.49, "mean_Å": 2.68}, "W": {"count": 5, "shortest_Å": 2.51, "mean_Å": 2.6}}, "charge_e": -0.17, "volume_Å³": 15.8, "moment_μB": 0.0}, "jump_Å": 2.76, "neighbours_left_behind": 7, "other_atoms_that_moved_over_1_Å": [], "band": [[0.0, 0.0], [0.4, 0.31], [1.1, 0.73], [1.5, 0.64], [2.0, -0.3], [2.5, -0.9], [2.7, -1.31], [2.8, -1.42]], "other_bands'_tops_eV": ["0.73", "0.83", "0.84", "2.41 (unfinished)"], "moved_with_spin": false, "rise_in_the_cell's_pressure_from_start_to_top_GPa": -0.21}, "notes_on_the_results": {"doubts": ["The host settled by 0.8 eV around this guest, so its cell is no longer quite the one that other guests met."]}}], "run_times": ["a search for paths on the learned potential PET-MAD-S 1.6 (113 atoms): 2,101 s on 16 vCPUs (Intel Xeon).", "r²SCAN relaxations and elastic bands in our DFT code, for a guest in a void, 23 runs (113 atoms): 32 to 154 s each on one H200.", "searches for saddles and their ends with a learned potential, and not DFT, 11 runs (113 atoms): 46 to 159 s each on one shared H100.", "a search for paths on the learned potential PET-MAD-S 1.6, 6 runs (113 atoms): 1,942 to 2,794 s each on 4 vCPUs (AMD EPYC).", "searches for lower electronic states, and single points in r²SCAN, PBEsol and RPBE, in our DFT code, 10 runs (112 to 113 atoms): 30 to 122 s each on one H200.", "r²SCAN relaxation of an element's crystal in our DFT code (2 atoms): 12 s on 8 vCPUs (AMD EPYC).", "PBEsol relaxation of an element's crystal in our DFT code (2 atoms): 9 s on 8 vCPUs (AMD EPYC).", "RPBE relaxation of an element's crystal in our DFT code (2 atoms): 8 s on 8 vCPUs (AMD EPYC).", "searches for lower electronic states, and single points in r²SCAN, PBEsol and RPBE, in our DFT code (112 atoms): 33 s on one H100."]}